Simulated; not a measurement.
{"material": "amorphous SiO₂/largely crystalline HfO₂ with an oxide layer of Al, at 3.6×10¹⁴ cations/cm²", "family": "thinner and thicker dipole layers between amorphous silica and largely crystalline hafnia", "design": {"dopant": "Al", "codopant": null, "share": 50, "cations": 4}, "added_cations_1e14_per_cm2": {"Al": 3.63}, "method": "Learned potentials made this structure. NEP89 quenched the two films, and PET-MAD relaxed them, and then, with every mass set to 25 u, melted the middle of the stack at 5000 K, held it at 3200 K for 4.5 ps, cooled it to 1400 K in 9 ps and then to 100 K, and relaxed it. r²SCAN at 500 eV (PAW, Γ point, dipole correction) then relaxed it for up to 12 steps, towards 0.12 eV/Å. Atoms tagged 0 stayed where the potentials put them, and those tagged 2 moved as one body. The undoped stacks' and crystalline oxides' values were calculated beforehand in the DFT code, with the same PAW files. A threshold shift is the vacuum step of a blank, which is the same stack with a layer of HfO₂, less this stack's. The blank's layer has as many cations as this one. What HSE06 adds to the blank is taken from a blank with eight. No cell was tested for whether bonds still join the silica to the hafnia.", "check_against_measurements": "At this dose the method failed its check. With La, Al and Y, mean shifts from the blank were 0.165 V off, where predicting no shift gives 0.166, though the three came out in the measured order. From the stack with no layer, which wasn't the check's zero, they were 0.05 V off. The measured values were interpolated or scaled from other doses, and the other elements and quantities are unchecked at this one. Measured with Al alone, in other stacks: +40 mV for each 10¹⁴/cm² (Suarez-Segovia et al., IEEE Electron Device Letters), and +0.12 V for 0.56 nm of its oxide (Zheng et al., IEEE Transactions on Electron Devices, 2022).", "limits": "There is no silicon channel, gate metal or fixed charge, and the layer was put at the interface by hand. The potentials have no explicit long-range electrostatics. PET-MAD's energies favour large dipoles more than r²SCAN's do, so it probably exaggerates differences between layers. The slab's free faces can set its gap. The melt's height is fixed by an assumed volume for each oxide, which the added thickness mostly repeats.", "note": "This is one small glass. Its step scatters from glass to glass by 0.6 to 1.2 V, depending on the layer, so only the mean of many is a prediction. A state's shares are as the DFT code divides it among the atoms, and another division would give other shares.", "zero_of_the_shifts": "The blank only adds HfO₂ to HfO₂, which should shift nothing, yet its vacuum step lies 0.21 ± 0.05 V from that of the stack with no layer, for an unknown cause. So the zero of these shifts is unsure by about that much, and those from the blank were mostly more negative than the measured ones.", "threshold_shift_of_all_cells_V": {"mean": 0.254, "standard_error": 0.081, "cells": 128, "mean_from_the_stack_with_no_layer": 0.468}, "r2SCAN": {"vacuum_step_hafnia_less_silica_eV": -1.915, "slab_gap_eV": 4.338, "highest_filled_state_shares": {"O": 0.96, "Si": 0.01, "Hf": 0.01, "Al": 0.02}, "lowest_empty_state_shares": {"O": 0.4, "Si": 0.0, "Hf": 0.6, "Al": 0.0}, "threshold_shift_V": -0.077, "largest_force_left_eV_per_angstrom": 0.11, "dopants": {"Al": {"effective_coordination_number": 3.78, "oxygen_bond_angstrom": 1.767, "share_of_its_oxygens_on_Si": 0.42, "share_of_its_oxygens_on_Hf": 0.33}}, "Si_O_Si_bridges": 43, "oxygens_on_one_Si": 10, "O_O_bonds": 0}, "structure_from_the_learned_potentials": {"cell_angstrom": [10.5, 10.5, 27.0], "elements": "O O O Si O Si O Si O O O Si Si O Si O Si O O Si O O O Si Si O O O Si Si O Si O Si O Si O Si O Si O O Si O Si O O O O Si O O O O O O O O O O Si O Si O Si O O O O O Si O Hf Hf O Hf O O O O O O Hf O Hf Hf O Hf O Hf O O O O O Hf Hf Hf O O Hf O Hf O O O O Hf Hf O O O Hf O O O Hf O O Hf O O O Hf O O O O O O Hf O Hf O O O Hf O O Hf O O Hf O O Al O O O Al Al Al O O", "tags": "1110100110100011111010010000001110010101011001001011010100111100100011102221121221221211112211121112121211212121221211222122212121112122121212211111111111", "positions_angstrom": [[2.838, 5.889, 9.772], [4.317, 2.252, 12.857], [4.493, 0.746, 9.608], [3.048, 6.274, 8.239], [6.537, 6.792, 9.842], [3.704, 4.766, 5.773], [3.866, 1.414, 7.284], [4.045, 9.819, 10.226], [3.825, 9.893, 11.791], [5.513, 8.206, 5.159], [7.882, 5.811, 11.809], [8.765, 9.824, 6.091], [5.03, 0.634, 8.101], [2.208, 0.648, 5.335], [9.734, 9.327, 11.156], [7.986, 9.228, 13.646], [5.652, 7.624, 8.766], [0.229, 8.567, 12.182], [8.485, 1.55, 9.603], [8.962, 6.721, 6.283], [6.301, 8.053, 12.155], [8.94, 5.704, 7.562], [10.147, 10.12, 5.247], [2.462, 4.944, 11.024], [7.987, 1.631, 8.078], [7.657, 6.452, 5.312], [0.04, 3.918, 8.72], [5.44, 9.821, 7.209], [5.764, 9.775, 5.602], [8.961, 4.293, 8.359], [5.537, 10.258, 13.85], [6.377, 8.881, 13.547], [1.269, 1.422, 8.886], [3.611, 1.467, 5.683], [2.461, 5.691, 5.17], [7.335, 7.247, 11.189], [8.666, 0.412, 7.281], [9.068, 1.748, 11.095], [1.766, 6.825, 7.417], [1.261, 10.276, 8.902], [6.324, 6.992, 7.356], [8.04, 4.356, 9.684], [4.863, 3.766, 12.658], [6.371, 1.542, 8.151], [6.106, 6.777, 5.751], [9.145, 0.257, 11.735], [8.414, 3.063, 7.429], [5.112, 5.533, 5.347], [2.6, 9.56, 9.492], [1.471, 6.856, 5.808], [5.384, 8.98, 9.703], [0.018, 9.716, 9.78], [4.819, 0.511, 5.007], [3.652, 4.76, 12.127], [8.879, 8.308, 6.688], [5.991, 4.001, 11.508], [3.632, 4.993, 7.394], [3.628, 3.132, 5.361], [1.245, 5.73, 11.735], [8.259, 2.938, 11.88], [8.676, 9.705, 14.993], [8.547, 8.262, 10.813], [1.202, 9.896, 5.753], [1.726, 8.403, 5.274], [7.558, 4.289, 11.24], [1.096, 9.805, 7.358], [4.09, 7.516, 8.437], [7.354, 10.024, 5.275], [6.048, 7.808, 14.69], [2.157, 3.523, 10.306], [0.87, 2.808, 9.651], [10.402, 6.494, 5.541], [4.073, 9.302, 21.559], [9.33, 9.297, 21.571], [5.22, 0.549, 21.993], [3.057, 9.321, 17.844], [1.705, 4.0, 18.338], [0.294, 2.297, 20.175], [1.67, 7.505, 18.334], [5.546, 5.8, 20.174], [5.216, 4.051, 21.988], [9.295, 8.541, 15.975], [4.069, 5.798, 21.559], [8.076, 2.297, 19.988], [5.656, 0.593, 16.536], [1.411, 0.549, 20.457], [6.852, 2.372, 16.325], [0.382, 7.445, 16.725], [9.52, 0.381, 17.855], [8.237, 5.737, 17.865], [0.297, 9.298, 20.176], [8.071, 5.8, 19.988], [1.74, 0.601, 18.296], [6.985, 4.007, 18.334], [4.24, 4.063, 17.751], [1.406, 7.547, 20.453], [5.625, 4.015, 16.126], [3.11, 2.285, 17.888], [4.128, 5.938, 15.926], [2.78, 0.553, 21.932], [0.476, 0.647, 16.466], [10.473, 7.543, 21.986], [3.094, 5.768, 17.919], [5.216, 7.549, 21.99], [4.141, 7.471, 18.072], [6.917, 0.538, 18.29], [8.034, 0.549, 21.95], [5.527, 7.387, 16.492], [4.071, 2.298, 21.561], [5.399, 4.182, 14.158], [2.819, 5.795, 19.97], [6.774, 5.68, 16.422], [1.407, 4.047, 20.454], [2.825, 9.309, 19.971], [1.473, 9.266, 16.495], [5.551, 9.302, 20.18], [8.244, 2.33, 17.849], [4.33, 2.197, 15.984], [2.776, 4.05, 21.927], [9.328, 2.294, 21.571], [0.291, 5.796, 20.171], [9.489, 7.531, 18.21], [8.031, 7.549, 21.944], [6.661, 4.049, 20.47], [10.473, 4.045, 21.989], [4.254, 0.631, 18.054], [2.824, 2.296, 19.97], [2.416, 4.001, 14.548], [2.777, 7.551, 21.922], [9.856, 0.259, 14.859], [8.316, 9.248, 17.886], [1.74, 6.981, 14.2], [9.325, 5.795, 21.57], [6.904, 7.659, 18.12], [8.03, 4.048, 21.944], [8.08, 9.306, 19.989], [0.328, 4.042, 16.804], [10.477, 0.546, 21.991], [1.67, 5.754, 16.453], [6.666, 0.55, 20.474], [7.433, 10.037, 16.067], [5.55, 2.299, 20.18], [6.661, 7.55, 20.471], [2.738, 0.742, 14.24], [9.69, 5.703, 16.353], [2.927, 2.36, 14.787], [9.47, 4.064, 18.264], [0.045, 2.361, 10.962], [9.723, 2.435, 16.393], [1.056, 7.162, 12.641], [2.648, 5.66, 14.888], [4.063, 0.489, 13.115], [4.645, 9.303, 16.462], [1.758, 2.285, 16.315]]}, "structure_after_r2SCAN": {"cell_angstrom": [10.5, 10.5, 27.0], "elements": "O O O Si O Si O Si O O O Si Si O Si O Si O O Si O O O Si Si O O O Si Si O Si O Si O Si O Si O Si O O Si O Si O O O O Si O O O O O O O O O O Si O Si O Si O O O O O Si O Hf Hf O Hf O O O O O O Hf O Hf Hf O Hf O Hf O O O O O Hf Hf Hf O O Hf O Hf O O O O Hf Hf O O O Hf O O O Hf O O Hf O O O Hf O O O O O O Hf O Hf O O O Hf O O Hf O O Hf O O Al O O O Al Al Al O O", "tags": "1110100110100011111010010000001110010101011001001011010100111100100011102221121221221211112211121112121211212121221211222122212121112122121212211111111111", "positions_angstrom": [[2.836, 5.878, 9.772], [4.202, 2.139, 12.909], [4.497, 0.717, 9.616], [3.048, 6.274, 8.239], [6.492, 6.706, 9.813], [3.704, 4.766, 5.773], [3.866, 1.414, 7.284], [4.067, 9.768, 10.188], [3.866, 9.773, 11.762], [5.513, 8.206, 5.159], [7.756, 5.705, 11.82], [8.765, 9.824, 6.091], [5.03, 0.634, 8.101], [2.208, 0.648, 5.335], [9.707, 9.233, 11.12], [8.001, 9.111, 13.462], [5.653, 7.594, 8.75], [0.186, 8.46, 12.168], [8.5, 1.53, 9.596], [8.962, 6.721, 6.283], [6.227, 7.98, 12.068], [8.94, 5.704, 7.562], [10.147, 10.12, 5.247], [2.486, 4.89, 10.993], [7.987, 1.631, 8.078], [7.657, 6.452, 5.312], [0.04, 3.918, 8.72], [5.44, 9.821, 7.209], [5.764, 9.775, 5.602], [8.961, 4.293, 8.359], [5.554, 10.148, 13.86], [6.395, 8.77, 13.464], [1.231, 1.384, 8.899], [3.611, 1.467, 5.683], [2.461, 5.691, 5.17], [7.288, 7.149, 11.153], [8.666, 0.412, 7.281], [9.083, 1.69, 11.086], [1.766, 6.825, 7.417], [1.25, 10.24, 8.903], [6.324, 6.992, 7.356], [8.037, 4.319, 9.687], [4.856, 3.635, 12.614], [6.371, 1.542, 8.151], [6.106, 6.777, 5.751], [9.154, 0.182, 11.689], [8.414, 3.063, 7.429], [5.112, 5.533, 5.347], [2.601, 9.543, 9.49], [1.471, 6.856, 5.808], [5.43, 8.965, 9.665], [0.019, 9.617, 9.763], [4.819, 0.511, 5.007], [3.693, 4.681, 12.081], [8.879, 8.308, 6.688], [5.963, 3.76, 11.43], [3.632, 4.993, 7.394], [3.628, 3.132, 5.361], [1.275, 5.649, 11.751], [8.263, 2.866, 11.884], [8.775, 9.487, 14.799], [8.522, 8.151, 10.786], [1.202, 9.896, 5.753], [1.726, 8.403, 5.274], [7.518, 4.179, 11.22], [1.096, 9.805, 7.358], [4.09, 7.516, 8.437], [7.354, 10.024, 5.275], [6.155, 7.659, 14.579], [2.165, 3.481, 10.275], [0.854, 2.786, 9.642], [10.402, 6.494, 5.541], [4.2, 9.066, 21.356], [9.457, 9.061, 21.368], [5.347, 0.313, 21.79], [3.161, 9.092, 17.654], [1.816, 3.775, 18.159], [0.42, 2.061, 19.972], [1.786, 7.283, 18.119], [5.672, 5.565, 19.971], [5.343, 3.816, 21.785], [9.379, 8.267, 15.707], [4.196, 5.562, 21.355], [8.203, 2.061, 19.785], [5.749, 0.356, 16.32], [1.538, 0.313, 20.254], [6.974, 2.11, 16.13], [0.506, 7.224, 16.461], [9.678, 0.117, 17.599], [8.371, 5.521, 17.648], [0.423, 9.063, 19.973], [8.198, 5.565, 19.784], [1.867, 0.384, 18.076], [7.084, 3.753, 18.098], [4.354, 3.864, 17.578], [1.532, 7.312, 20.25], [5.778, 3.757, 16.043], [3.222, 2.07, 17.692], [4.166, 5.804, 15.751], [2.906, 0.318, 21.729], [0.658, 0.439, 16.191], [10.6, 7.307, 21.783], [3.191, 5.566, 17.736], [5.342, 7.313, 21.787], [4.273, 7.245, 17.955], [7.051, 0.3, 18.1], [8.161, 0.313, 21.747], [5.623, 7.157, 16.358], [4.197, 2.062, 21.358], [5.473, 4.019, 14.07], [2.946, 5.56, 19.766], [6.868, 5.471, 16.252], [1.534, 3.811, 20.251], [2.951, 9.074, 19.768], [1.584, 9.037, 16.295], [5.678, 9.066, 19.976], [8.382, 2.056, 17.634], [4.432, 2.0, 15.805], [2.903, 3.814, 21.724], [9.454, 2.059, 21.368], [0.418, 5.56, 19.968], [9.619, 7.308, 17.975], [8.157, 7.314, 21.741], [6.788, 3.814, 20.267], [10.6, 3.81, 21.786], [4.381, 0.418, 17.859], [2.95, 2.061, 19.767], [2.427, 3.847, 14.378], [2.904, 7.315, 21.719], [9.974, 0.013, 14.647], [8.457, 9.021, 17.686], [1.654, 6.85, 14.219], [9.452, 5.559, 21.367], [7.031, 7.432, 17.947], [8.156, 3.812, 21.741], [8.206, 9.071, 19.785], [0.434, 3.807, 16.611], [10.604, 0.31, 21.788], [1.748, 5.507, 16.311], [6.792, 0.314, 20.27], [7.559, 9.827, 15.894], [5.677, 2.063, 19.977], [6.787, 7.314, 20.268], [2.699, 0.554, 14.226], [9.784, 5.462, 16.141], [3.028, 2.231, 14.58], [9.569, 3.822, 18.062], [0.05, 2.336, 10.971], [9.842, 2.188, 16.189], [1.007, 7.067, 12.642], [2.682, 5.492, 14.742], [4.034, 0.31, 13.116], [4.725, 9.063, 16.308], [1.867, 2.134, 16.147]]}, "run_times": ["melt and quench of 2 cells with the learned potential PET-MAD, 64 runs (154 atoms): 1,910 to 7,190 s each on 4 vCPUs (AMD EPYC, Intel Xeon).", "r²SCAN relaxation, 128 runs (154 atoms): 103 to 840 s each on 16 vCPUs (AMD EPYC, Intel Xeon).", "HSE06 single point, 4 runs (154 atoms): 361 to 595 s each on 16 vCPUs (AMD EPYC)."]}